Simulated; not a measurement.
{"formula": "Si", "space_group": "Pm-3n", "property": "refractive index and optical absorption", "method": {"name": "r²SCAN by independent particles, moved to HSE06's gap, without excitons, local fields, phonons or spin–orbit coupling", "program": "dft", "known_error": "In our tests on 54 crystals with direct gaps over 1.2 eV, it missed the refractive index measured below the gap by 3% on average, while Abbe numbers were about a quarter too high, and absorption near the edge was often only half the measured."}, "notes": ["The onsets share the error of HSE06's gap. In our tests on 150 semiconductors to which it gave 1 to 4 eV, HSE06 missed the measured gap by 0.3 eV on average, and was up to about 1 eV too narrow in ionic ones.", "Coordinates of k are in the reciprocal axes of the conventional cell.", "The remaining notes are on the crystal's structure and ground state.", "The gap in r²SCAN is typically 20 to 30% too narrow, by our tests."], "caution": "Some of these results are doubtful; see the notes after them.", "structure": {"cell": {"a": 10.188}, "sites": [["Si", "6c", 0.25, 0, 0.5], ["Si", "16i", 0.1837, 0.1837, 0.1837], ["Si", "24k", 0, 0.3079, 0.1172]], "relaxed_in": "r²SCAN", "starting_structure": "a calculated one from the Alexandria database"}, "values": {"refractive_index_at_long_wavelengths": 3.06, "electronic_permittivity": 9.38, "refractive_index_at_589_nm": 3.42, "abbe_number": null, "onset_of_direct_absorption_at_1_per_μm_eV": 2.59, "onset_above_band_gap_eV": 0.7, "onset_of_direct_absorption_at_10_per_μm_eV": 3.12, "direct_absorption_at_589_nm_per_μm": 0.0074, "efficiency_of_an_ideal_solar_cell_0.5_μm_thick_by_direct_absorption_percent": 9.5}, "measured": ["Measured on Si (diamond, Fd-3m): electronic permittivity 11.7 (300 K).", "Measured on Si (diamond, Fd-3m): electronic permittivity 11.6 (300 K).", "Measured on Si (Fd-3m): electronic permittivity 11.8 (from refractive index extrapolated to long wavelength).", "Measured on Si (phase not stated): refractive index 3.418 (single crystal, at 299792 nm, at 1 THz, float-zone, high resistivity).", "Measured on Si (diamond, Fd-3m): refractive index 3.4 (300 K).", "Measured on Si (Fd-3m): refractive index 3.5 (at 1300 nm)."], "ground_state": {"method": "r²SCAN", "program": "dft", "energy_above_hull_meV_per_atom": 93, "magnetic_order": "none"}, "notes_on_the_results": {"notes": ["Every transition is moved up by 0.47 eV, which makes the least direct gap 1.89 eV, as in HSE06. That is also its band gap, to within 0.02 eV.", "The transition across r²SCAN's least direct gap, at a point near k = (0.3, 0, 0), is forbidden or nearly so: its Kane energy 2|p|²/m is under 0.01 eV. The first transition at that point whose mean Kane energy is 1 eV or more lies 1.20 eV higher.", "Direct absorption that is under 1 per μm, but can still matter in a thick piece, begins at the least direct gap of 1.89 eV.", "Up to 9 eV, the mean ε₂, smoothed, has a peak of 27 at 4.8 eV.", "Light of 589 nm lies above the direct gap, so the index there is the real part of a complex one, which we haven't tested and which can change fast with the wavelength. The index rises by 0.3494 from 656 to 486 nm, for an Abbe number of 6.9, which doesn't count, since the crystal absorbs at or near those wavelengths.", "Sunlight (AM1.5G) offers 17.3 mA/cm² above the band gap of 1.89 eV, of which a film 500 nm thick on a mirror, with no reflection at its front, absorbs 6.6. With only the radiative loss of a perfect absorber with that gap, a film's efficiency would be 9.5%.", "The remaining notes are on the crystal's structure and ground state.", "Another structure of this formula, a measured one (COD 4104917) in space group Fd-3m, lies 93 meV per atom below the crystal."]}, "run_times": {"this_property": ["HSE06 single point with band energies (46 atoms, 3×3×3 k-mesh, bands at 5 k-points): 56 s on 32 vCPUs (AMD EPYC).", "r²SCAN single point with independent-particle optics, 2 runs (46 atoms, 3×3×3 k-mesh): 12 s (1 k-point for the optics, 66 empty bands) and 3.7 min (195 empty bands) on 16 vCPUs (AMD EPYC).", "Together these used 92 vCPU-minutes."]}}